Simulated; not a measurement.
{"formula": "Zr6TiIn", "space_group": "P4/mmm", "property": "electric field gradients and quadrupole couplings", "method": {"name": "r²SCAN", "program": "dft", "known_error": "In our tests on 74 crystals, none a known magnet or with a U, 83 quadrupole couplings lay typically 10% from the measured ones, but small ones can be far off, and in four salts with nearly degenerate d orbitals Fe's Mössbauer splittings were mostly 1.6 to 3 times too large."}, "notes": ["The gradients are for atoms at rest. Vzz is the tensor's principal value of largest size. A coupling is the size of eQVzz/h, for the isotope's tabulated quadrupole moment Q (Stone, IAEA, INDC(NDS)-0833, 2021). A site's number counts its element's sites in the structure's order.", "Spin–orbit coupling is left out, which can move the gradients at and beside In. In our tests it moved some heavy elements' by next to nothing, and Bi's in Bi₂Se₃ by over half."], "caution": "Some of these results are doubtful; see the notes after them.", "values": {"sites": {"Zr1": {"Vzz_1e21_V_per_m2": 4.36, "asymmetry": 0.06, "isotope": "91Zr", "quadrupole_coupling_size_MHz": 18.6, "highest_NQR_line_MHz": 5.57}, "Zr2": {"Vzz_1e21_V_per_m2": -2.8, "asymmetry": 0.04, "isotope": "91Zr", "quadrupole_coupling_size_MHz": 11.9, "highest_NQR_line_MHz": 3.58}, "Zr3": {"Vzz_1e21_V_per_m2": -1.43, "asymmetry": 0.51, "isotope": "91Zr", "quadrupole_coupling_size_MHz": 6.09, "highest_NQR_line_MHz": 1.75}, "Ti": {"Vzz_1e21_V_per_m2": -2.59, "asymmetry": 0.04, "isotope": "49Ti", "quadrupole_coupling_size_MHz": 15.5, "highest_NQR_line_MHz": 3.32}, "In": {"Vzz_1e21_V_per_m2": 4.25, "asymmetry": 0.04, "Vzz_axis": "along c", "isotope": "115In", "quadrupole_coupling_size_MHz": 79.3, "highest_NQR_line_MHz": 13.2}}}, "structure": {"cell": {"a": 4.436, "c": 9.039}, "sites": [["Zr", "1a", 0, 0, 0], ["Zr", "1b", 0, 0, 0.5], ["Zr", "4i", 0, 0.5, 0.2442], ["Ti", "1c", 0.5, 0.5, 0], ["In", "1d", 0.5, 0.5, 0.5]], "relaxed_in": "r²SCAN", "starting_structure": "a calculated one from the Alexandria database"}, "ground_state": {"method": "r²SCAN", "program": "dft", "energy_above_hull_meV_per_atom": 49, "magnetic_order": "antiferromagnetic"}, "notes_on_the_results": {"notes": ["By Löwdin's projections, In's p orbital along the axis of Vzz holds 0.90 electrons, and the two across it 0.93 each on average. These counts move charge from anions to cations, so they compare only between sites with like neighbours, and to about 0.03 electron. In our tests an imbalance of under 0.2 electron followed the gradient poorly.", "At Zr1, Zr2, Zr3 and Ti, a coarser mesh of k-points may change the gradient by up to a quarter, or by 0.04 × 10²¹ V/m² where it is small.", "The gradients are those of the magnetic state, whose order, uneven filling of the orbitals or slight distortion can give a site a gradient or an asymmetry that the structure's symmetry forbids. Where it makes a site's atoms differ, the largest is given. Vzz runs from −1.43 to −1.34 at Zr3. An NQR line leaves out the hyperfine field of that order, which would split it.", "The remaining notes are on the crystal's structure and ground state.", "DFT often gives a metal weak moments that the real one lacks, so this one's may not be real.", "In its magnetic order, a distortion strains the crystal by up to 0.4%, which is averaged out in the structure that is given."]}, "run_times": {"this_property": ["r²SCAN single point with electric field gradients, 2 runs (16 atoms, spin-polarised): 53 s (270 k-points) and 85 s (500 k-points) on 16 vCPUs (AMD EPYC).", "r²SCAN single point (16 atoms, 256 k-points, spin-polarised): 69 s on 16 vCPUs (AMD EPYC).", "Together these used 55 vCPU-minutes."]}}